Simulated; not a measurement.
{"series": "Core levels after adsorption of EtOH on bare Cu", "what_changes": "the face", "about": "These values are gathered from the members' own records, and the series may have further members that aren't given here. A pair of members is compared in the methods that have both. The methods disagree on it if two put it in opposite orders, each by more than any stated margin, and it's otherwise too close to tell if one is within that margin. Signs are counted likewise. A percentage is null where the mean size is within the margin. Agreement between methods doesn't show that they're right.", "quantities": [{"quantity": "O 1s binding energy from the Fermi level, in eV", "methods_and_checks": ["Plane-wave PAW DFT in VASP 6.6.1, as the difference of total energies with and without a core hole, corrected on a surface for the hole's periodic images. Each functional takes the same structure, which r²SCAN+rVV10 in our DFT code relaxed, mostly from a learned potential's proposal. Each element's binding energies are tied to one measured line, so the functionals' agreement on their size shows little, and it's their changes between members that test them. The runs have a frozen core, and on our test molecules r²SCAN's 2p shifts of Al, Si, P and S were on average 6 to 7% larger than all-electron PySCF's, by up to 0.6 eV, and some metals' were off by as large a share or more. A small shift whose initial- and final-state parts nearly cancel can be off by a larger one. A member with unlike atoms of an element gives the sort that its note names. Unless the quantity names an element, that atom can be of another element from one member to the next, as the one that binds comes first. Outside metals each face has its own zero, its vacuum level, so a change of binding energy between faces includes that of their potentials, and spectra wouldn't show it as it stands. Members can differ in their site and coverage, and their own records have the known errors."], "members": [{"member": "bare Cu(111)", "note": "1s of O in EtOH, bonded to H and C, and to Cu of the surface", "r²SCAN": 533.09, "RPBE": 533.06, "PBEsol": 533.04}, {"member": "bare Cu(100)", "note": "1s of O in EtOH, bonded to H and C, and to Cu of the surface", "r²SCAN": 533.0, "RPBE": 532.97, "PBEsol": 532.95}], "agreement": {"margin": 0.1, "all methods": {"on_each_member's_sign": {"agree": 2, "disagree": 0}, "on_each_pair's_order": {"agree": 0, "disagree": 0, "too_close_to_tell": 1}}, "RPBE against r²SCAN": {"on_each_member's_sign": {"agree": 2, "disagree": 0}, "on_each_pair's_order": {"agree": 0, "disagree": 0, "too_close_to_tell": 1}, "mean_difference": -0.03, "mean_absolute_difference_as_percent_of_the_mean_size": 0.0, "mean_absolute_difference_in_changes_between_members_as_percent_of_their_mean_size": null}, "PBEsol against r²SCAN": {"on_each_member's_sign": {"agree": 2, "disagree": 0}, "on_each_pair's_order": {"agree": 0, "disagree": 0, "too_close_to_tell": 1}, "mean_difference": -0.05, "mean_absolute_difference_as_percent_of_the_mean_size": 0.0, "mean_absolute_difference_in_changes_between_members_as_percent_of_their_mean_size": null}}}, {"quantity": "shift from free EtOH's O bonded to H and C, in eV", "methods_and_checks": ["Plane-wave PAW DFT in VASP 6.6.1, as the difference of total energies with and without a core hole, corrected on a surface for the hole's periodic images. Each functional takes the same structure, which r²SCAN+rVV10 in our DFT code relaxed, mostly from a learned potential's proposal. Each element's binding energies are tied to one measured line, so the functionals' agreement on their size shows little, and it's their changes between members that test them. The runs have a frozen core, and on our test molecules r²SCAN's 2p shifts of Al, Si, P and S were on average 6 to 7% larger than all-electron PySCF's, by up to 0.6 eV, and some metals' were off by as large a share or more. A small shift whose initial- and final-state parts nearly cancel can be off by a larger one. A member with unlike atoms of an element gives the sort that its note names. Unless the quantity names an element, that atom can be of another element from one member to the next, as the one that binds comes first. Outside metals each face has its own zero, its vacuum level, so a change of binding energy between faces includes that of their potentials, and spectra wouldn't show it as it stands. Members can differ in their site and coverage, and their own records have the known errors."], "members": [{"member": "bare Cu(111)", "note": "1s of O in EtOH, bonded to H and C, and to Cu of the surface; counted from free EtOH's O bonded to H and C", "r²SCAN": -0.83, "RPBE": -1.06, "PBEsol": -0.87}, {"member": "bare Cu(100)", "note": "1s of O in EtOH, bonded to H and C, and to Cu of the surface; counted from free EtOH's O bonded to H and C", "r²SCAN": -1.17, "RPBE": -1.39, "PBEsol": -1.2}], "agreement": {"margin": 0.1, "all methods": {"on_each_member's_sign": {"agree": 2, "disagree": 0}, "on_each_pair's_order": {"agree": 1, "disagree": 0}}, "RPBE against r²SCAN": {"on_each_member's_sign": {"agree": 2, "disagree": 0}, "on_each_pair's_order": {"agree": 1, "disagree": 0}, "mean_difference": -0.225, "mean_absolute_difference_as_percent_of_the_mean_size": 22.5, "mean_absolute_difference_in_changes_between_members_as_percent_of_their_mean_size": 2.9}, "PBEsol against r²SCAN": {"on_each_member's_sign": {"agree": 2, "disagree": 0}, "on_each_pair's_order": {"agree": 1, "disagree": 0}, "mean_difference": -0.035, "mean_absolute_difference_as_percent_of_the_mean_size": 3.5, "mean_absolute_difference_in_changes_between_members_as_percent_of_their_mean_size": 2.9}}}, {"quantity": "C 1s binding energy from the Fermi level, in eV", "methods_and_checks": ["Plane-wave PAW DFT in VASP 6.6.1, as the difference of total energies with and without a core hole, corrected on a surface for the hole's periodic images. Each functional takes the same structure, which r²SCAN+rVV10 in our DFT code relaxed, mostly from a learned potential's proposal. Each element's binding energies are tied to one measured line, so the functionals' agreement on their size shows little, and it's their changes between members that test them. The runs have a frozen core, and on our test molecules r²SCAN's 2p shifts of Al, Si, P and S were on average 6 to 7% larger than all-electron PySCF's, by up to 0.6 eV, and some metals' were off by as large a share or more. A small shift whose initial- and final-state parts nearly cancel can be off by a larger one. A member with unlike atoms of an element gives the sort that its note names. Unless the quantity names an element, that atom can be of another element from one member to the next, as the one that binds comes first. Outside metals each face has its own zero, its vacuum level, so a change of binding energy between faces includes that of their potentials, and spectra wouldn't show it as it stands. Members can differ in their site and coverage, and their own records have the known errors."], "members": [{"member": "bare Cu(111)", "note": "1s of C in EtOH, bonded to 2 H, O and C; its own record has a doubt. With a hole in every cell the work function is under 2 eV, so the species probably draws too many electrons.", "r²SCAN": 286.63, "RPBE": 286.59, "PBEsol": 286.5}, {"member": "bare Cu(100)", "note": "1s of C in EtOH, bonded to 2 H, O and C", "r²SCAN": 286.64, "RPBE": 286.58, "PBEsol": 286.48}], "agreement": {"margin": 0.1, "all methods": {"on_each_member's_sign": {"agree": 2, "disagree": 0}, "on_each_pair's_order": {"agree": 0, "disagree": 0, "too_close_to_tell": 1}}, "RPBE against r²SCAN": {"on_each_member's_sign": {"agree": 2, "disagree": 0}, "on_each_pair's_order": {"agree": 0, "disagree": 0, "too_close_to_tell": 1}, "mean_difference": -0.05, "mean_absolute_difference_as_percent_of_the_mean_size": 0.0, "mean_absolute_difference_in_changes_between_members_as_percent_of_their_mean_size": null}, "PBEsol against r²SCAN": {"on_each_member's_sign": {"agree": 2, "disagree": 0}, "on_each_pair's_order": {"agree": 0, "disagree": 0, "too_close_to_tell": 1}, "mean_difference": -0.145, "mean_absolute_difference_as_percent_of_the_mean_size": 0.1, "mean_absolute_difference_in_changes_between_members_as_percent_of_their_mean_size": null}}}, {"quantity": "shift from free EtOH's C bonded to 2 H, O and C, in eV", "methods_and_checks": ["Plane-wave PAW DFT in VASP 6.6.1, as the difference of total energies with and without a core hole, corrected on a surface for the hole's periodic images. Each functional takes the same structure, which r²SCAN+rVV10 in our DFT code relaxed, mostly from a learned potential's proposal. Each element's binding energies are tied to one measured line, so the functionals' agreement on their size shows little, and it's their changes between members that test them. The runs have a frozen core, and on our test molecules r²SCAN's 2p shifts of Al, Si, P and S were on average 6 to 7% larger than all-electron PySCF's, by up to 0.6 eV, and some metals' were off by as large a share or more. A small shift whose initial- and final-state parts nearly cancel can be off by a larger one. A member with unlike atoms of an element gives the sort that its note names. Unless the quantity names an element, that atom can be of another element from one member to the next, as the one that binds comes first. Outside metals each face has its own zero, its vacuum level, so a change of binding energy between faces includes that of their potentials, and spectra wouldn't show it as it stands. Members can differ in their site and coverage, and their own records have the known errors."], "members": [{"member": "bare Cu(111)", "note": "1s of C in EtOH, bonded to 2 H, O and C; counted from free EtOH's C bonded to 2 H, O and C; its own record has a doubt. With a hole in every cell the work function is under 2 eV, so the species probably draws too many electrons.", "r²SCAN": -0.86, "RPBE": -1.06, "PBEsol": -0.94}, {"member": "bare Cu(100)", "note": "1s of C in EtOH, bonded to 2 H, O and C; counted from free EtOH's C bonded to 2 H, O and C", "r²SCAN": -1.11, "RPBE": -1.31, "PBEsol": -1.19}], "agreement": {"margin": 0.1, "all methods": {"on_each_member's_sign": {"agree": 2, "disagree": 0}, "on_each_pair's_order": {"agree": 1, "disagree": 0}}, "RPBE against r²SCAN": {"on_each_member's_sign": {"agree": 2, "disagree": 0}, "on_each_pair's_order": {"agree": 1, "disagree": 0}, "mean_difference": -0.2, "mean_absolute_difference_as_percent_of_the_mean_size": 20.3, "mean_absolute_difference_in_changes_between_members_as_percent_of_their_mean_size": 0.0}, "PBEsol against r²SCAN": {"on_each_member's_sign": {"agree": 2, "disagree": 0}, "on_each_pair's_order": {"agree": 1, "disagree": 0}, "mean_difference": -0.08, "mean_absolute_difference_as_percent_of_the_mean_size": 8.1, "mean_absolute_difference_in_changes_between_members_as_percent_of_their_mean_size": 0.0}}}, {"quantity": "shift from free EtOH's C bonded to 3 H and C, in eV", "methods_and_checks": ["Plane-wave PAW DFT in VASP 6.6.1, as the difference of total energies with and without a core hole, corrected on a surface for the hole's periodic images. Each functional takes the same structure, which r²SCAN+rVV10 in our DFT code relaxed, mostly from a learned potential's proposal. Each element's binding energies are tied to one measured line, so the functionals' agreement on their size shows little, and it's their changes between members that test them. The runs have a frozen core, and on our test molecules r²SCAN's 2p shifts of Al, Si, P and S were on average 6 to 7% larger than all-electron PySCF's, by up to 0.6 eV, and some metals' were off by as large a share or more. A small shift whose initial- and final-state parts nearly cancel can be off by a larger one. A member with unlike atoms of an element gives the sort that its note names. Unless the quantity names an element, that atom can be of another element from one member to the next, as the one that binds comes first. Outside metals each face has its own zero, its vacuum level, so a change of binding energy between faces includes that of their potentials, and spectra wouldn't show it as it stands. Members can differ in their site and coverage, and their own records have the known errors."], "members": [{"member": "bare Cu(111)", "note": "1s of C in EtOH, bonded to 3 H and C; counted from free EtOH's C bonded to 3 H and C; its own record has a doubt. With a hole in every cell the work function is under 2 eV, so the species probably draws too many electrons.", "r²SCAN": -0.77, "RPBE": -0.95, "PBEsol": -0.84}, {"member": "bare Cu(100)", "note": "1s of C in EtOH, bonded to 3 H and C; counted from free EtOH's C bonded to 3 H and C; its own record has a doubt. With a hole in every cell the work function is under 2 eV, so the species probably draws too many electrons.", "r²SCAN": -1.11, "RPBE": -1.27, "PBEsol": -1.17}], "agreement": {"margin": 0.1, "all methods": {"on_each_member's_sign": {"agree": 2, "disagree": 0}, "on_each_pair's_order": {"agree": 1, "disagree": 0}}, "RPBE against r²SCAN": {"on_each_member's_sign": {"agree": 2, "disagree": 0}, "on_each_pair's_order": {"agree": 1, "disagree": 0}, "mean_difference": -0.17, "mean_absolute_difference_as_percent_of_the_mean_size": 18.1, "mean_absolute_difference_in_changes_between_members_as_percent_of_their_mean_size": 5.9}, "PBEsol against r²SCAN": {"on_each_member's_sign": {"agree": 2, "disagree": 0}, "on_each_pair's_order": {"agree": 1, "disagree": 0}, "mean_difference": -0.065, "mean_absolute_difference_as_percent_of_the_mean_size": 6.9, "mean_absolute_difference_in_changes_between_members_as_percent_of_their_mean_size": 2.9}}}, {"quantity": "shift from the substrate's own line, of a surface atom that the species has changed, in eV", "methods_and_checks": ["Plane-wave PAW DFT in VASP 6.6.1, as the difference of total energies with and without a core hole, corrected on a surface for the hole's periodic images. Each functional takes the same structure, which r²SCAN+rVV10 in our DFT code relaxed, mostly from a learned potential's proposal. Each element's binding energies are tied to one measured line, so the functionals' agreement on their size shows little, and it's their changes between members that test them. The runs have a frozen core, and on our test molecules r²SCAN's 2p shifts of Al, Si, P and S were on average 6 to 7% larger than all-electron PySCF's, by up to 0.6 eV, and some metals' were off by as large a share or more. A small shift whose initial- and final-state parts nearly cancel can be off by a larger one. A member with unlike atoms of an element gives the sort that its note names. Unless the quantity names an element, that atom can be of another element from one member to the next, as the one that binds comes first. Outside metals each face has its own zero, its vacuum level, so a change of binding energy between faces includes that of their potentials, and spectra wouldn't show it as it stands. Members can differ in their site and coverage, and their own records have the known errors."], "members": [{"member": "bare Cu(111)", "note": "2p3/2 of surface Cu bonded to 9 Cu, and to O of the species", "r²SCAN": -0.38, "RPBE": -0.38, "PBEsol": -0.38}, {"member": "bare Cu(100)", "note": "2p3/2 of surface Cu bonded to 8 Cu, and to O of the species", "r²SCAN": -0.47, "RPBE": -0.48, "PBEsol": -0.48}], "agreement": {"margin": 0.1, "all methods": {"on_each_member's_sign": {"agree": 2, "disagree": 0}, "on_each_pair's_order": {"agree": 0, "disagree": 0, "too_close_to_tell": 1}}, "RPBE against r²SCAN": {"on_each_member's_sign": {"agree": 2, "disagree": 0}, "on_each_pair's_order": {"agree": 0, "disagree": 0, "too_close_to_tell": 1}, "mean_difference": -0.005, "mean_absolute_difference_as_percent_of_the_mean_size": 1.2, "mean_absolute_difference_in_changes_between_members_as_percent_of_their_mean_size": null}, "PBEsol against r²SCAN": {"on_each_member's_sign": {"agree": 2, "disagree": 0}, "on_each_pair's_order": {"agree": 0, "disagree": 0, "too_close_to_tell": 1}, "mean_difference": -0.005, "mean_absolute_difference_as_percent_of_the_mean_size": 1.2, "mean_absolute_difference_in_changes_between_members_as_percent_of_their_mean_size": null}}}]}